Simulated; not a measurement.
{"film": "amorphous In–Sn–Zn oxide (In:Sn:Zn = 1:1:1)", "defect": "one added H", "series": "Added H atoms in amorphous In–Sn–Zn oxide (In:Sn:Zn = 1:1:1), from site to site", "method": "Plane-wave PAW DFT in our DFT code, at the one k-point (¼, ¼, ¼) and at the film's own fixed lattice. r²SCAN found the structures, with the middle of a smooth cutoff at 330 eV in the searches and then at 540 eV. HSE06, DD-PBE0 and HISS are single points at those structures, at 510 eV. DD-PBE0 has 1/ε∞ = 0.256 of exact exchange, by the film's calculated ε∞, and HISS is a double range-separated hybrid. An even number of electrons was relaxed without spin, and then tested for a lower magnetic state in r²SCAN, but in the hybrids only at saddles with a narrow gap. \"HSE06, relaxed\" is no single point, but has each structure converged again in HSE06. At each charge DFT relaxed starting structures about the site, and for a full shell that stayed there a learned potential proposed more. The lowest form at the site was taken, which needn't be the lowest in the cell. Where hops were searched, it then settled, step by step, into any lower minimum that it reaches with its electrons kept, either over less than 0.2 eV or, if that minimum is no hop away, by a way no higher than its lowest hop. Values are for the settled form unless they say otherwise. H was searched throughout one sphere, of radius 3.5 Å about an O, so its forms lie at different places. At +1 it's a hydroxyl. At −1 it was searched as H⁻ on metal, and separately as a hydroxyl beside two electrons that metals trap within 4.2 Å of the H, and a level takes the lower of those in each method unless it says otherwise. That second search mostly began by drawing two metals together as the O between them made way, or by making room for a lone pair on any Sn, Sb or Ge. It had no learned potential, hops or settling, so how fast its form arises is unknown, and charge 0 wasn't started from it. A hop moves an O or H by over 1.5 Å to another site, or changes what an H is bonded to. It keeps any trapped electrons at every minimum and saddle on its way, and in r²SCAN has a barrier back of at least 0.15 eV. Its barrier is r²SCAN's highest saddle over the start, with no zero-point energy or correction for images. Where it has several, those within 0.1 eV of that one were tested too, and some lower ones, as where its prefactor is large. Its rate adds the waiting time over any of them that lengthens the wait by a quarter or more in some method. An untested one may still be the slowest. A rate is along that one way, and counts no time in any minimum but the start. A hop's end may fall further. A single hop may be undone, so these aren't the activation energies of diffusion. Climbing-image nudged elastic bands (NEBs) ran towards the likeliest neighbouring minima. A saddle was sought at each hump, and any that converged was relaxed down both sides, until saddles, or NEBs with no hump, joined the two ends, or a few rounds had run. The lowest hops found are given, with each sort of end in turn. Rates are from harmonic transition-state theory with quantum modes and no thermal expansion, times Skodje and Truhlar's tunnelling factor for a parabolic barrier. A prefactor is one saddle's rate divided by exp(−barrier/kT), so it includes the zero-point energy, which the barrier leaves out. Every method's rate has r²SCAN's prefactor, in which any other mode within 15 cm⁻¹ of zero counts as 15. The modes are the whole cell's, at the lower cutoff. Structures and charges are r²SCAN's. A metal counts as bonded to O and to H within 2.65 and 2.45 Å for In, 2.6 and 2.35 Å for Sn and 2.5 and 2.25 Å for Zn. A bond to O is broken or made if it passes that by 0.15 Å on both sides. Coordinates are in Å from the O, the vacant site, the H or the middle of two H.", "film's_making": "The film is modelled by 6 cubic and periodic cells of 150 atoms, with no surface and no hydrogen of their own. They're fully oxidised (In at +3, Sn at +4, Zn at +2), so no cation dopes them, and they have no carriers. A learned potential cooled each from a melt, at 30 K/ps from 1,900 to 700 K, at no pressure. Its cations began mixed at random, and cells so small can't show whether they would separate. 1 more of this film's cells was dropped for beginning to crystallise. r²SCAN relaxed the cells to zero pressure, though a cube keeps a shear stress, mostly of 1 to 2 GPa, and aged them: it put a vacancy (neutral, and +2) or a proton at each O, or a hydride beside each metal atom, relaxed, undid that and relaxed again, and kept forms that were over 0.04 eV lower with no O–O or metal–metal bond. A wider search can still find lower ones. A sputtered or ALD film isn't made so, and its structure may differ.", "known_errors": "A random sample of defects was repeated, across some tens of amorphous oxides of In or Sn with various other cations. At the same structures, 55 r²SCAN barriers differed in VASP by 0.04 eV (root mean square; 5% of their mean). Against the RPA at the same structures, 227 barriers differed by 14% of their mean in r²SCAN, 8% in HSE06, 7% in DD-PBE0 and 18% in HISS (root mean squares). On average r²SCAN's were 7% lower, and HISS's 7% higher. The following tests are of the same methods in amorphous In–Ga–Zn oxides, and not in this film. At 34 sites r²SCAN's search was repeated with twice the effort and another seed. Of their 50 lowest barriers, 37 stayed within 0.05 eV. The rest moved by a median of 24%, and three several-fold, mostly as the defect began in another form. At the full cutoff and with opposite finite differences, 12 hops' r²SCAN prefactors moved by 0.08 of a decade (root mean square; 20%), but the harmonic approximation itself wasn't tested. Converged again in cells eight times as large, in r²SCAN at the lower cutoff, 61 barriers moved by 0.10 eV (root mean square; 12% of their mean), and most where the defect rearranges the film widely. Nine more had saddles whose filled level lay over r²SCAN's conduction edge or within 0.3 eV of it, and at least four of those ionised. Even with their electrons kept at the defect, the nine fell by 25% on average (17% in HSE06 at those structures), and two by over 75%. ", "lab_check": "Nothing that this method gives for defects in this film has been checked against measurements. Against six measured amorphous oxides with Sn or Mg, HSE06's gaps were on average 31% too narrow, and HISS's and DD-PBE0's 12 and 15% off (root mean squares). What follows is of the same method in oxides of In, Ga and Zn alone. We found no measurement of single hops in a film, or of H⁻'s, so only H⁺'s long-range diffusion was tested. For H⁺ in crystalline In₂O₃, HSE06's diffusivity at 450 °C was 6 times the measured one, within our bar of 30 times, but its activation energy was 44% (0.21 eV) too high, which misses our bar of 25%. In amorphous InGaZnO₄, HSE06's diffusivity (a geometric mean of eight cells) was off from four measured ones by a factor of 12 (from the logarithms' root mean square), within the bar of 30, being about 12 times too low at 100 °C and 19 times too high at 400. Its activation energy was 54% (0.44 eV) over the slope through those four, which misses the bar of 25%, and the other methods' were 46 to 68% over. The search was widened after the first comparison, in which HSE06 had a factor of 14 and 61%. The four are from one study, by way of a later paper's figure, of films rich in H whose ratio we took to be 1:1:1, and don't lie on one line: deuterium's slope up to 200 °C is 0.89 eV, and H's from 300 °C is 1.29. In crystalline ZnO, where we set no bar as measured slopes disagree, HSE06's diffusivity at 300 °C was about 85 times two measured ones, which traps may lower. Models of films' anneals and transistors' drift that were built on like calculations have missed their tests against measurements.", "cell": {"atoms": "In20 Sn20 Zn20 O90", "side_Å": 12.39, "film's_density_g/cm³": 6.49}, "site": "cell 6, site 124, an O that was chosen at random, apart from its cell's others", "charges": [{"charge": "+1", "start": {"hydrogen_is": "a hydroxyl", "hydrogen": [{"nearest_O_Å": 0.986, "next_O_Å": 1.81, "between_those_O_Å": 2.74, "nearest_O's_metals": "Sn at 2.20 Å (6 O), Zn at 2.21 Å (4 O), In at 2.29 Å (6 O)", "Bader_charge_e": 0.6}]}, "search": "17 relaxations at neighbouring places, 14 NEBs and 15 saddles, after pooling with another search in this cell", "hops": [{"hop": "the proton moves to another O", "saddles_on_the_way": 3, "H_moves_Å": [3.58], "film's_change": {"furthest_move": "O by 0.59 Å", "move_over_0.5_Å": "1 O", "bonds_broken": "1 Sn–O and 1 Zn–O", "bonds_made": "1 In–O"}, "saddle": {"its_unstable_mode_moves_most": "H", "hydrogen": [{"nearest_O_Å": 1.175, "next_O_Å": 1.27, "between_those_O_Å": 2.45, "nearest_O's_metals": "Sn at 2.15 Å (6 O), In at 2.18 Å (6 O), In at 2.35 Å (6 O)", "Bader_charge_e": 0.59}], "atoms_within_3.5_Å_of_the_moving_H_xyz": "H 0.00 0.00 0.00; O -0.37 -0.47 1.01; O 0.40 0.38 -1.15; Sn 0.55 -1.69 -1.46; In 0.60 1.21 2.01; Zn 2.36 0.54 -0.50; Sn -2.37 -0.83 0.33; O -0.46 2.44 0.70; O -1.32 -2.06 -0.87; O 2.26 -1.39 -0.50; In -1.00 2.10 -1.50; O -2.53 0.72 -0.96; O 2.48 1.52 1.14; In 0.09 -2.24 2.48; O 1.14 -0.38 3.24", "imaginary_wavenumber_cm⁻¹": 700}, "end": {"hydrogen_is": "a hydroxyl", "hydrogen": [{"nearest_O_Å": 1.003, "next_O_Å": 1.64, "between_those_O_Å": 2.64, "nearest_O's_metals": "In at 2.21 Å (5 O), Sn at 2.23 Å (6 O), In at 2.27 Å (7 O)", "Bader_charge_e": 0.6}]}, "end_over_the_start_eV": {"r²SCAN": 0.48, "HSE06": 0.4, "DD-PBE0": 0.4, "HISS": 0.37, "HSE06, relaxed": 0.4}, "barrier_eV": {"r²SCAN": 0.74, "HSE06": 0.76, "DD-PBE0": 0.78, "HISS": 0.89, "HSE06, relaxed": 0.78}, "barrier's_range_across_methods": {"eV": 0.15, "percent_of_their_mean": 19}, "zero-point_change_eV": -0.14, "other_saddles_that_slow_it": [{"over_r²SCAN's_highest_eV": {"r²SCAN": -0.06, "HSE06": -0.1, "DD-PBE0": -0.11, "HISS": -0.18}, "imaginary_wavenumber_cm⁻¹": 182, "zero-point_change_eV": -0.02, "prefactor_THz": {"100 °C": 12.0, "250 °C": 12.0, "400 °C": 12.0}}, {"over_r²SCAN's_highest_eV": {"r²SCAN": -0.06, "HSE06": -0.1, "DD-PBE0": -0.11, "HISS": -0.23}, "imaginary_wavenumber_cm⁻¹": 318, "zero-point_change_eV": -0.03, "prefactor_THz": {"100 °C": 48.0, "250 °C": 45.0, "400 °C": 44.0}}], "rates": {"100 °C": {"prefactor_THz": 800.0, "log10_of_the_rate_per_second": {"r²SCAN": 3.8, "HSE06": 3.9, "DD-PBE0": 3.8, "HISS": 2.8, "HSE06, relaxed": 3.7}, "range_in_decades": 1.1, "H's_rate_over_D's": 1.4}, "250 °C": {"prefactor_THz": 290.0, "log10_of_the_rate_per_second": {"r²SCAN": 6.4, "HSE06": 6.5, "DD-PBE0": 6.4, "HISS": 5.8, "HSE06, relaxed": 6.3}, "range_in_decades": 0.7, "H's_rate_over_D's": 1.3}, "400 °C": {"prefactor_THz": 170.0, "log10_of_the_rate_per_second": {"r²SCAN": 7.8, "HSE06": 7.9, "DD-PBE0": 7.8, "HISS": 7.4, "HSE06, relaxed": 7.8}, "range_in_decades": 0.5, "H's_rate_over_D's": 1.3}}, "notes": ["Its rates, and H's over D's (in r²SCAN), count the other saddles given too, while the barrier and the prefactor beside them are those of r²SCAN's highest alone. A height over it is from single points at both saddles, as the search left them, with spin tested only at a narrow gap. Relaxed HSE06 takes HSE06's."]}, {"hop": "the proton moves to another O", "saddles_on_the_way": 2, "H_moves_Å": [3.0], "film's_change": {"furthest_move": "O by 0.63 Å", "move_over_0.5_Å": "1 O", "bonds_broken": "1 Sn–O and 1 Zn–O", "bonds_made": "1 In–O, 1 Sn–O and 1 Zn–O"}, "saddle": {"its_unstable_mode_moves_most": "H", "hydrogen": [{"nearest_O_Å": 1.169, "next_O_Å": 1.29, "between_those_O_Å": 2.46, "nearest_O's_metals": "In at 2.03 Å (5 O), Sn at 2.10 Å (6 O)", "Bader_charge_e": 0.62}], "atoms_within_3.5_Å_of_the_moving_H_xyz": "H 0.00 0.00 0.00; O 0.02 -0.74 -0.91; O 0.09 0.71 1.07; Sn 0.09 -1.20 2.17; In 1.55 0.10 -1.93; O 0.98 2.06 -1.74; O 0.64 -2.72 0.96; Zn 1.90 1.21 1.95; Sn 0.27 -2.82 -1.08; O -1.89 -1.45 1.97; In -1.24 2.71 1.04; O 1.89 -0.57 2.65; O -2.80 1.42 1.55", "imaginary_wavenumber_cm⁻¹": 756}, "end": {"hydrogen_is": "a hydroxyl", "hydrogen": [{"nearest_O_Å": 0.981, "next_O_Å": 2.05, "between_those_O_Å": 2.98, "nearest_O's_metals": "In at 2.12 Å (5 O), Sn at 2.15 Å (6 O)", "Bader_charge_e": 0.62}]}, "end_over_the_start_eV": {"r²SCAN": 0.22, "HSE06": 0.3, "DD-PBE0": 0.31, "HISS": 0.42, "HSE06, relaxed": 0.32}, "barrier_eV": {"r²SCAN": 0.85, "HSE06": 0.91, "DD-PBE0": 0.92, "HISS": 1.03, "HSE06, relaxed": 0.93}, "barrier's_range_across_methods": {"eV": 0.18, "percent_of_their_mean": 19}, "zero-point_change_eV": -0.16, "rates": {"100 °C": {"prefactor_THz": 3800.0, "log10_of_the_rate_per_second": {"r²SCAN": 4.1, "HSE06": 3.3, "DD-PBE0": 3.1, "HISS": 1.7, "HSE06, relaxed": 3.1}, "range_in_decades": 2.4, "H's_rate_over_D's": 4.4}, "250 °C": {"prefactor_THz": 1100.0, "log10_of_the_rate_per_second": {"r²SCAN": 6.8, "HSE06": 6.2, "DD-PBE0": 6.2, "HISS": 5.1, "HSE06, relaxed": 6.1}, "range_in_decades": 1.7, "H's_rate_over_D's": 2.8}, "400 °C": {"prefactor_THz": 560.0, "log10_of_the_rate_per_second": {"r²SCAN": 8.4, "HSE06": 7.9, "DD-PBE0": 7.8, "HISS": 7.0, "HSE06, relaxed": 7.8}, "range_in_decades": 1.3, "H's_rate_over_D's": 2.3}}}, {"hop": "the proton moves to another O", "saddles_on_the_way": 2, "H_moves_Å": [2.85], "film's_change": {"furthest_move": "Zn by 0.36 Å"}, "saddle": {"its_unstable_mode_moves_most": "H", "hydrogen": [{"nearest_O_Å": 1.22, "next_O_Å": 1.24, "between_those_O_Å": 2.43, "nearest_O's_metals": "Zn at 2.07 Å (5 O), Sn at 2.15 Å (6 O), In at 2.19 Å (6 O)", "Bader_charge_e": 0.59}], "atoms_within_3.5_Å_of_the_moving_H_xyz": "H 0.00 0.00 0.00; O -1.19 0.23 0.18; O 1.24 0.09 -0.04; In -0.12 2.12 -0.12; Sn 1.43 -1.96 0.13; O -0.44 -2.43 0.66; Sn -1.38 -1.10 1.85; O 0.58 -1.00 2.56; O 0.55 2.15 2.01; Zn -2.77 0.21 -1.15; O 1.34 -2.00 -1.94; O -0.41 2.11 -2.26; Zn 3.13 0.34 0.87", "imaginary_wavenumber_cm⁻¹": 1013}, "end": {"hydrogen_is": "a hydroxyl", "hydrogen": [{"nearest_O_Å": 0.974, "next_O_Å": 2.12, "between_those_O_Å": 2.7, "nearest_O's_metals": "Zn at 2.09 Å (4 O), In at 2.23 Å (6 O), Sn at 2.29 Å (6 O)", "Bader_charge_e": 0.59}]}, "end_over_the_start_eV": {"r²SCAN": 0.15, "HSE06": 0.03, "DD-PBE0": 0.02, "HISS": -0.17, "HSE06, relaxed": 0.03}, "barrier_eV": {"r²SCAN": 0.88, "HSE06": 0.81, "DD-PBE0": 0.82, "HISS": 0.79, "HSE06, relaxed": 0.81}, "barrier's_range_across_methods": {"eV": 0.09, "percent_of_their_mean": 10}, "zero-point_change_eV": -0.1, "rates": {"100 °C": {"prefactor_THz": 170.0, "log10_of_the_rate_per_second": {"r²SCAN": 2.3, "HSE06": 3.2, "DD-PBE0": 3.2, "HISS": 3.5, "HSE06, relaxed": 3.3}, "range_in_decades": 1.2, "H's_rate_over_D's": 5.3}, "250 °C": {"prefactor_THz": 48.0, "log10_of_the_rate_per_second": {"r²SCAN": 5.2, "HSE06": 5.8, "DD-PBE0": 5.8, "HISS": 6.0, "HSE06, relaxed": 5.9}, "range_in_decades": 0.8, "H's_rate_over_D's": 3.1}, "400 °C": {"prefactor_THz": 26.0, "log10_of_the_rate_per_second": {"r²SCAN": 6.8, "HSE06": 7.3, "DD-PBE0": 7.3, "HISS": 7.5, "HSE06, relaxed": 7.3}, "range_in_decades": 0.6, "H's_rate_over_D's": 2.4}}}, {"hop": "the proton moves to another O", "saddles_on_the_way": 1, "H_moves_Å": [3.18], "film's_change": {"furthest_move": "O by 0.26 Å"}, "saddle": {"its_unstable_mode_moves_most": "H", "hydrogen": [{"nearest_O_Å": 1.245, "next_O_Å": 1.29, "between_those_O_Å": 2.46, "nearest_O's_metals": "Sn at 2.10 Å (5 O), In at 2.30 Å (6 O), Zn at 2.38 Å (4 O)", "Bader_charge_e": 0.59}], "atoms_within_3.5_Å_of_the_moving_H_xyz": "H 0.00 0.00 0.00; O 0.61 -0.37 1.02; O -0.78 0.80 -0.64; In -0.94 1.26 1.50; O 1.74 0.30 -1.62; In 2.19 1.62 -0.05; O 0.53 -2.61 -0.62; Sn 0.13 1.27 -2.44; Sn 0.61 -2.43 1.44; O -2.31 -0.30 1.87; O 0.82 2.67 1.19; In 2.05 -1.72 -1.65; O 1.07 2.89 -1.56", "imaginary_wavenumber_cm⁻¹": 1347}, "end": {"hydrogen_is": "a hydroxyl", "hydrogen": [{"nearest_O_Å": 0.973, "next_O_Å": 2.42, "between_those_O_Å": 3.37, "nearest_O's_metals": "Zn at 2.11 Å (4 O), Sn at 2.14 Å (6 O), In at 2.43 Å (6 O)", "Bader_charge_e": 0.57}]}, "end_over_the_start_eV": {"r²SCAN": 0.28, "HSE06": 0.23, "DD-PBE0": 0.23, "HISS": 0.14, "HSE06, relaxed": 0.22}, "barrier_eV": {"r²SCAN": 1.54, "HSE06": 1.53, "DD-PBE0": 1.54, "HISS": 1.61, "HSE06, relaxed": 1.52}, "barrier's_range_across_methods": {"eV": 0.1, "percent_of_their_mean": 6}, "zero-point_change_eV": -0.13, "rates": {"100 °C": {"prefactor_THz": 15000.0, "log10_of_the_rate_per_second": {"r²SCAN": -4.5, "HSE06": -4.5, "DD-PBE0": -4.6, "HISS": -5.6, "HSE06, relaxed": -4.3}, "range_in_decades": 1.3, "H's_rate_over_D's": 9.4}, "250 °C": {"prefactor_THz": 2300.0, "log10_of_the_rate_per_second": {"r²SCAN": 0.6, "HSE06": 0.6, "DD-PBE0": 0.5, "HISS": -0.2, "HSE06, relaxed": 0.8}, "range_in_decades": 0.9, "H's_rate_over_D's": 3.7}, "400 °C": {"prefactor_THz": 1100.0, "log10_of_the_rate_per_second": {"r²SCAN": 3.5, "HSE06": 3.6, "DD-PBE0": 3.5, "HISS": 2.9, "HSE06, relaxed": 3.7}, "range_in_decades": 0.7, "H's_rate_over_D's": 2.7}}, "notes": ["Its prefactor is unusually large, as the modes are much softer at the saddle. The harmonic rate may be too high."]}]}, {"charge": "−1", "start": {"hydrogen_is": "H on metal", "hydrogen": [{"nearest_O_Å": 2.554, "its_metals": "Sn at 1.94 Å (5 O), In at 1.96 Å (5 O)", "Bader_charge_e": -0.47}]}, "search": "22 relaxations at neighbouring places, 12 NEBs and 19 saddles", "ionising": "It can give electrons to the conduction band, as it becomes a hydroxyl. In r²SCAN the lowest such way found has its top 1.13 eV over the start. That is only an upper bound, and has no rate, since the band lies well over its true edge at this k-point.", "hops": [{"hop": "H moves among the metals", "saddles_on_the_way": 2, "H_moves_Å": [2.35], "film's_change": {"furthest_move": "O by 0.90 Å", "move_over_0.5_Å": "2 O"}, "saddle": {"its_unstable_mode_moves_most": "H", "hydrogen": [{"nearest_O_Å": 2.569, "its_metals": "Zn at 1.70 Å (4 O), Sn at 2.27 Å (5 O)", "Bader_charge_e": -0.47}], "atoms_within_3.5_Å_of_the_moving_H_xyz": "H 0.00 0.00 0.00; Zn -1.21 0.74 0.93; Sn 1.40 1.78 -0.01; O -0.48 2.51 0.29; O 1.49 1.12 1.91; Zn -0.13 -1.58 2.19; O 1.57 -2.03 1.33; O -1.98 -1.27 1.80; O -3.02 0.71 0.06; O 0.10 -0.40 -3.10; O 1.22 2.21 -1.94; O 3.14 0.73 -0.04; O -1.24 1.56 2.72; Zn 3.12 -1.37 -0.18; Sn -3.23 -1.30 0.20", "imaginary_wavenumber_cm⁻¹": 132}, "end": {"hydrogen_is": "H on metal", "hydrogen": [{"nearest_O_Å": 2.691, "its_metals": "Sn at 1.76 Å (5 O)", "Bader_charge_e": -0.41}]}, "end_over_the_start_eV": {"r²SCAN": 0.23, "HSE06": 0.26, "DD-PBE0": 0.25, "HISS": 0.26, "HSE06, relaxed": 0.24}, "barrier_eV": {"r²SCAN": 0.66, "HSE06": 0.72, "DD-PBE0": 0.72, "HISS": 0.77, "HSE06, relaxed": 0.71}, "barrier's_range_across_methods": {"eV": 0.11, "percent_of_their_mean": 16}, "zero-point_change_eV": -0.06, "rates": {"100 °C": {"prefactor_THz": 150.0, "log10_of_the_rate_per_second": {"r²SCAN": 5.3, "HSE06": 4.5, "DD-PBE0": 4.5, "HISS": 3.8, "HSE06, relaxed": 4.6}, "range_in_decades": 1.5, "H's_rate_over_D's": 1.3}, "250 °C": {"prefactor_THz": 120.0, "log10_of_the_rate_per_second": {"r²SCAN": 7.8, "HSE06": 7.2, "DD-PBE0": 7.2, "HISS": 6.7, "HSE06, relaxed": 7.3}, "range_in_decades": 1.1, "H's_rate_over_D's": 1.2}, "400 °C": {"prefactor_THz": 110.0, "log10_of_the_rate_per_second": {"r²SCAN": 9.1, "HSE06": 8.7, "DD-PBE0": 8.7, "HISS": 8.3, "HSE06, relaxed": 8.8}, "range_in_decades": 0.9, "H's_rate_over_D's": 1.1}}}, {"hop": "H moves among the metals", "saddles_on_the_way": 1, "H_moves_Å": [2.82], "film's_change": {"furthest_move": "O by 0.65 Å", "move_over_0.5_Å": "1 O", "bonds_made": "1 Sn–O and 1 Zn–O"}, "saddle": {"its_unstable_mode_moves_most": "H", "hydrogen": [{"nearest_O_Å": 2.555, "its_metals": "Sn at 2.31 Å (5 O)", "Bader_charge_e": -0.48}], "atoms_within_3.5_Å_of_the_moving_H_xyz": "H 0.00 0.00 0.00; Sn -2.23 0.47 0.35; In 1.52 -1.80 0.76; Zn 0.65 0.29 2.41; O -1.19 0.79 2.11; O -2.09 -1.55 0.01; O 2.38 -0.07 1.56; Zn -0.63 2.63 1.31; O -0.43 -1.23 -2.77; O 0.04 -1.85 2.44; O -2.53 0.38 -1.70; In -1.07 1.31 -2.76; O 0.36 -3.29 -0.04; O 0.43 3.34 -0.11; Zn -1.63 -2.52 1.57; O 0.92 1.50 -2.90; O -2.26 2.55 0.21", "imaginary_wavenumber_cm⁻¹": 563}, "end": {"hydrogen_is": "H on metal", "hydrogen": [{"nearest_O_Å": 2.485, "its_metals": "In at 1.81 Å (5 O), In at 2.17 Å (6 O)", "Bader_charge_e": -0.42}]}, "end_over_the_start_eV": {"r²SCAN": -0.18, "HSE06": -0.02, "DD-PBE0": -0.02, "HISS": 0.21, "HSE06, relaxed": -0.01}, "barrier_eV": {"r²SCAN": 0.69, "HSE06": 0.81, "DD-PBE0": 0.82, "HISS": 0.97, "HSE06, relaxed": 0.81}, "barrier's_range_across_methods": {"eV": 0.28, "percent_of_their_mean": 34}, "zero-point_change_eV": -0.12, "rates": {"100 °C": {"prefactor_THz": 600.0, "log10_of_the_rate_per_second": {"r²SCAN": 5.5, "HSE06": 3.8, "DD-PBE0": 3.7, "HISS": 1.7, "HSE06, relaxed": 3.8}, "range_in_decades": 3.8, "H's_rate_over_D's": 2.5}, "250 °C": {"prefactor_THz": 290.0, "log10_of_the_rate_per_second": {"r²SCAN": 7.8, "HSE06": 6.6, "DD-PBE0": 6.6, "HISS": 5.1, "HSE06, relaxed": 6.6}, "range_in_decades": 2.7, "H's_rate_over_D's": 1.9}, "400 °C": {"prefactor_THz": 210.0, "log10_of_the_rate_per_second": {"r²SCAN": 9.2, "HSE06": 8.2, "DD-PBE0": 8.2, "HISS": 7.1, "HSE06, relaxed": 8.2}, "range_in_decades": 2.1, "H's_rate_over_D's": 1.7}}}]}], "note_on_the_runs": "A run of rough relaxations has up to four, with the time of all and the steps of the longest.", "run_times": ["rough r²SCAN relaxations of a search, in our DFT code, 11 runs (151 atoms): 118 to 1,137 s each on 4 vCPUs (AMD EPYC, Intel Xeon).", "rough r²SCAN bands, with their saddles and descents, in our DFT code, 26 runs (151 atoms): 268 to 5,406 s each on 4 vCPUs (AMD EPYC, Intel Xeon).", "r²SCAN saddle search and single point, in our DFT code, 7 runs (151 atoms): 155 to 825 s each on 8 vCPUs (AMD EPYC, Intel Xeon).", "a rough r²SCAN saddle and its descents, in our DFT code (151 atoms): 253 s on 4 vCPUs (AMD EPYC).", "single points in HSE06, DD-PBE0, HISS, with the search for lower states, in our DFT code, 12 runs (151 atoms): 37 to 94 s each on one H100.", "HSE06 saddle search and single point, in our DFT code, 6 runs (151 atoms): 29 to 42 s each on one H100.", "r²SCAN relaxation and single point, in our DFT code, 6 runs (151 atoms): 146 to 354 s each on 8 vCPUs (AMD EPYC, Intel Xeon).", "HSE06 relaxation and single point, in our DFT code, 6 runs (151 atoms): 21 to 39 s each on one H100.", "the whole cell's rough r²SCAN force constants, by finite differences, in our DFT code, 10 runs (151 atoms): 139 to 192 s each on one H100.", "single points in r²SCAN, HSE06, DD-PBE0, HISS, with the search for lower states, in our DFT code, 4 runs (151 atoms): 37 to 44 s each on one H100."]}